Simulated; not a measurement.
{"formula": "Sr17Ge6N14", "space_group": "P-1", "property": "Bader charges", "method": {"name": "r²SCAN, with Bader's analysis of the density", "program": "our DFT code", "known_error": "In our tests on over 100 crystals, our DFT code's and VASP's mean charges of an element differed by 0.01 e in the median, and by about 0.3 e at most, in perchlorates, where our DFT code's match a calculation with all the electrons."}, "notes": ["Sites are numbered by element in the order of the structure's list, and are given only where an element's atoms differ by 0.05 e or more.", "A Bader charge is not an oxidation state: in a salt it's usually smaller, and in an alloy it also counts how the atoms share the space.", "Our own script averages the atoms' charges, and gives any maximum of the density on a bond between two like atoms of a non-metal or metalloid to those atoms."], "caution": "The crystal's structure or ground state is in some doubt; see the notes after the results.", "structure": {"cell": {"a": 7.583, "b": 9.716, "c": 11.663, "alpha": 103.45, "beta": 95.15, "gamma": 109.78}, "sites": [["Sr", "1a", 0, 0, 0], ["Sr", "2i", 0.0416, 0.6393, 0.901], ["Sr", "2i", 0.0792, 0.7686, 0.3813], ["Sr", "2i", 0.139, 0.9695, 0.7155], ["Sr", "2i", 0.1998, 0.5885, 0.5829], ["Sr", "2i", 0.3415, 0.0875, 0.2496], ["Sr", "2i", 0.3604, 0.7292, 0.1662], ["Sr", "2i", 0.4196, 0.3206, 0.5651], ["Sr", "2i", 0.4638, 0.3999, 0.1312], ["Ge", "1d", 0.5, 0, 0], ["Ge", "1f", 0.5, 0, 0.5], ["Ge", "2i", 0.1729, 0.3175, 0.8716], ["Ge", "2i", 0.2031, 0.3588, 0.331], ["N", "2i", 0.0597, 0.83, 0.162], ["N", "2i", 0.0786, 0.2946, 0.4539], ["N", "2i", 0.1011, 0.2032, 0.1866], ["N", "2i", 0.1565, 0.5369, 0.3207], ["N", "2i", 0.2453, 0.4902, 0.9953], ["N", "2i", 0.3257, 0.2988, 0.7655], ["N", "2i", 0.4667, 0.3815, 0.3536]], "relaxed_in": "r²SCAN", "starting_structure": "a calculated one from the Open Quantum Materials Database"}, "values": {"mean_charges_e": {"Sr": 1.4, "Ge": 0.29, "N": -1.83}, "charges_of_unlike_sites_e": {"Sr1": 1.43, "Sr2": 1.43, "Sr3": 1.36, "Sr4": 1.4, "Sr5": 1.39, "Sr6": 1.34, "Sr7": 1.42, "Sr8": 1.44, "Sr9": 1.44, "Ge1": -2.41, "Ge2": -2.45, "Ge3": 1.51, "Ge4": 1.79, "N1": -1.77, "N2": -1.88, "N3": -1.88, "N4": -1.86, "N5": -1.79, "N6": -1.77, "N7": -1.86}, "mean_basin_volumes_Å3": {"Sr": 19.9, "Ge": 27.8, "N": 19.1}}, "ground_state": {"method": "r²SCAN", "program": "our DFT code", "energy_above_hull_meV_per_atom": 14, "magnetic_order": "none"}, "notes_on_the_results": {"notes": ["The remaining notes are on the crystal's structure and ground state.", "In r²SCAN, a gap as narrow as this crystal's is often half the real one, or less."]}, "run_times": {"this_property": ["Our DFT code, r²SCAN single point with Bader charges (37 atoms, 60 k-points): 56 s on 16 vCPUs (Intel Xeon)."]}}